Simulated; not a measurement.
{"formula": "Sc2Fe3Ga", "space_group": "R-3m", "property": "magnetic moments under pressure", "method": {"name": "r²SCAN, from cells of slightly less and more volume with the shape and atoms relaxed, at 0 K", "program": "dft", "known_error": "In our tests of r²SCAN on three strongly magnetic metals, the net moment's fall with pressure was within 12% of the measured one in two of them, but three times too small in YFe₂, and in 29 crystals whose d ln m/d ln V was 1 or more, another meta-GGA found no magnetic order in half, and typically differed by a factor of two in the rest."}, "notes": ["The remaining notes are on the crystal's structure and ground state.", "r²SCAN puts the magnetic metals Cr, Fe and Co too low in energy beside many of their compounds, so one that has been made can seem unstable, most of all where that element is among its competing phases.", "r²SCAN can give a metal moments that are too large, or that the real one lacks, and can choose the wrong order."], "caution": "The crystal's structure or ground state is in some doubt; see the notes after the results.", "values": {"log_moment_slope_with_log_volume": 0.98, "hydrostatic_bulk_modulus_GPa": 108}, "structure": {"cell": {"a": 5.041, "c": 12.419}, "sites": [["Sc", "6c", 0, 0, 0.3773], ["Fe", "9d", 0.5, 0, 0.5], ["Ga", "3a", 0, 0, 0]], "relaxed_in": "r²SCAN", "starting_structure": "a calculated one from the Alexandria database"}, "ground_state": {"method": "r²SCAN", "program": "dft", "energy_above_hull_meV_per_atom": 22, "magnetic_order": "antiferromagnetic"}, "notes_on_the_results": {"notes": ["With 2% less and more volume (steps of 0.02 in ln V), and the shape and atoms relaxed, in the same magnetic order, the pressure changes by +2.24 and −2.06 GPa, which is a bulk modulus of 108 GPa. Each 1% of volume changes a by 0.32% and c by 0.37%.", "The integral of the spin density's size, which is 1.58 μB per atom, changes by −1.98% when squeezed and by +1.92% when stretched, so d ln m/d ln V is 0.98.", "The remaining notes are on the crystal's structure and ground state.", "Another structure of this formula, one built by analogy with a form of Sc₂Fe₃Al, in space group P6_3/mmc, lies 7 meV per atom below the crystal."]}, "run_times": {"this_property": ["r²SCAN relaxation in a fixed cell, 5 runs (12 atoms, 500 k-points, spin-polarised): from 13 s (1 step) to 21 s (3 steps) on 16 vCPUs (AMD EPYC), summing to 91 s."]}}